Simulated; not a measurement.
{"formula": "BiIn2Te4", "space_group": "P4/nnc", "property": "relaxed structure and formation energy", "method": {"name": "r²SCAN+rVV10", "program": "dft", "known_error": "On compounds with a large volume per atom in our tests, it missed measured formation enthalpies by 0.06 eV per atom and volumes by 1.7% on average. Its competing phases and elements may have used any of our builds. Put on one zero, their energies agreed within 0.13 meV per atom in nine of ten, but about one magnetic run in fifty ended in another state."}, "notes": ["A learned potential took the relaxation's first steps, and DFT finished it. No distortion of lower symmetry was looked for, except any that an order of spins or orbitals brings, so the crystal may be unstable against one.", "The values with spin–orbit coupling rest on a further run, with no atom moved. All the others leave it out. In our tests on four compounds of Pb, formation energies lay 0.12 eV per atom below measured enthalpies on average without the coupling, and 0.03 below with it.", "The hull is built from a list of measured and predicted phases of these elements, in the same method. Most of those were relaxed by a learned potential and then loosely by DFT, which in a few left the potential's cell as it was.", "Without spin–orbit coupling, which lowers free atoms of Tl, Pb, Bi and Po, the cohesive energy is too high.", "A label such as In1 counts that element's sites, in the structure's order.", "The formation energy is relative to rhombohedral Bi, fcc In and trigonal Te.", "Our list of phases has no other structure of this formula, so none was compared.", "Without spin–orbit coupling, the gap in r²SCAN+rVV10 of a compound of Pb, Bi or Po can be far wider than the real one, as it is in PbTe and Bi₂Te₃.", "With spin–orbit coupling a gap in r²SCAN+rVV10 is usually too narrow, so it needn't be nearer the real one than the gap without."], "caution": "Some of these results are doubtful; see the notes after them.", "structure": {"origin_choice": 2, "cell": {"a": 8.384, "c": 14.371}, "sites": [["Bi", "4e", 0.25, 0.25, 0.1386], ["In", "4c", 0.25, 0.75, 0.75], ["In", "4d", 0.25, 0.75, 0], ["Te", "16k", 0.0588, 0.5751, 0.1258]], "relaxed_in": "r²SCAN+rVV10", "before_relaxation": {"source": "a guess, made by putting other elements into another crystal's structure, and relaxing or resizing it with learned potentials", "space_group": "P4/nnc", "origin_choice": 2, "cell": {"a": 8.556, "c": 14.455}, "sites": [["Bi", "4e", 0.25, 0.25, 0.1404], ["In", "4c", 0.25, 0.75, 0.75], ["In", "4d", 0.25, 0.75, 0], ["Te", "16k", 0.0682, 0.5723, 0.1257]]}}, "values": {"formation_energy_eV_per_atom": -0.374, "energy_above_hull_meV_per_atom": 0, "cohesive_energy_eV_per_atom": 2.92, "band_gap_eV": 1.21, "gap_is_direct": false, "least_direct_gap_eV": 1.28, "density_g_per_cm3": 6.24, "volume_Å3_per_atom": 36.08, "magnetic_order": "none", "formation_energy_with_spin_orbit_eV_per_atom": -0.35, "band_gap_with_spin_orbit_eV": 0.99, "least_direct_gap_with_spin_orbit_eV": 1.06, "dimensions_of_bonding": 3, "is_polar": false, "nearest_neighbours_Å": {"In–Te": 2.81, "Bi–Te": 3.17}, "neighbours": {"Bi": "4 Te at 3.17 Å and 1 Bi at 3.20 Å [BiTe₄, all to one side, with angles of 90 and 173°]", "In1": "4 Te at 2.81 Å [InTe₄ tetrahedron, angles 101 to 117°]", "In2": "4 Te at 2.83 Å [InTe₄ tetrahedron, angles 100 to 114°]", "Te": "2 In at 2.81 and 2.83 Å (79° apart) and 1 Bi at 3.17 Å"}, "shortest_distances_of_other_pairs_Å": {"In–In": 3.59}, "lowest_mixture_of_other_formulas": [{"formula": "In7Te10", "space_group": "R32", "share_of_atoms": 0.405, "formation_energy_eV_per_atom": -0.424, "structure_is_from": "the Materials Project"}, {"formula": "Bi2Te3", "space_group": "R-3m", "share_of_atoms": 0.357, "formation_energy_eV_per_atom": -0.268, "structure_is_from": "the Materials Project"}, {"formula": "InTe", "space_group": "R3m", "share_of_atoms": 0.238, "formation_energy_eV_per_atom": -0.439, "structure_is_by_analogy": true}], "energy_above_that_mixture_meV_per_atom": -2}, "notes_on_the_results": {"notes": ["Through its 4 Te, Bi shares corners with 8 In. Through its 4 Te, each In shares edges with 2 In, and corners with 4 Bi.", "The relaxed crystal is itself among the listed phases, one built by analogy with a form of BiGa₂Se₄.", "No moments survive from a start with parallel spins.", "The band gap is indirect, from M to A. At their nearest, the two edges' k-points lie 0.22 Å⁻¹ apart. The least direct gap lies at A.", "Its band edges weren't searched for again with spin–orbit coupling, so its gap with that may be too wide."]}, "run_times": {"relaxation_and_ground_state": ["The learned potential PET-MAD, first guess at the structure, which DFT may not use (28 atoms): 10 s on 4 vCPUs (Intel Xeon).", "r²SCAN+rVV10 single point, 2 runs (28 atoms, 8 k-points): 22 s and 41 s (spin-polarised) on 4 vCPUs (AMD EPYC).", "r²SCAN+rVV10 relaxation, 2 runs (28 atoms): 20 s (8 k-points, 7 steps) and 21 s (75 k-points, 2 steps) on 16 vCPUs (AMD EPYC).", "r²SCAN+rVV10 single point with band energies, 4 runs (28 atoms, 8 k-points): from 15 s (bands at 12 k-points) to 42 s (bands at 46 k-points) on 16 vCPUs (AMD EPYC), summing to 1.8 min.", "r²SCAN+rVV10+SOC single point with band energies (28 atoms, 8 k-points, bands at 10 k-points): 46 s on 16 vCPUs (AMD EPYC).", "Together these used 57 vCPU-minutes."]}}